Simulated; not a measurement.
{"formula": "Cs2AcPuS4", "space_group": "P2/m", "property": "refractive index and optical absorption", "method": {"name": "r²SCAN+rVV10 by independent particles, moved to HSE06's gap, without excitons, local fields, phonons or spin–orbit coupling", "program": "dft", "known_error": "We have no test on magnets, and in our tests on 54 other crystals with direct gaps over 1.2 eV, it missed the refractive index measured below the gap by 3% on average."}, "notes": ["Spin–orbit coupling, which is left out, splits a partly filled f shell, and may change the gap and this spectrum markedly.", "The onsets share the error of HSE06's gap. We have no test on such magnets, and in our tests on four magnetic dioxides of actinides HSE06 missed the measured gap by 0.3 eV on average.", "Coordinates of k are in the reciprocal axes of the conventional cell.", "The remaining notes are on the crystal's structure and ground state.", "A partly filled 5f shell has several states in r²SCAN, and a calculation can end in one that is up to 0.1 eV per atom above the lowest, with another gap and another ranking of the magnetic orders.", "r²SCAN puts the filled 5f levels of plutonium too high and the empty ones too low, so the real gap may be much wider than r²SCAN's.", "With spin–orbit coupling a gap in r²SCAN+rVV10 is usually too narrow, so it needn't be nearer the real one than the gap without.", "r²SCAN+rVV10 can choose the wrong magnetic order, or give one to a crystal that really has none."], "caution": "Some of these results are doubtful; see the notes after them.", "structure": {"cell": {"a": 7.462, "b": 4.332, "c": 8.408, "beta": 107.23}, "sites": [["Cs", "1a", 0, 0, 0], ["Cs", "1e", 0.5, 0.5, 0], ["Ac", "1f", 0, 0.5, 0.5], ["Pu", "1g", 0.5, 0, 0.5], ["S", "2m", 0.2441, 0, 0.6926], ["S", "2n", 0.2852, 0.5, 0.3143]], "relaxed_in": "r²SCAN+rVV10", "starting_structure": "a calculated one from the Alexandria database"}, "values": {"refractive_index_at_long_wavelengths": 2.08, "electronic_permittivity": 4.34, "refractive_index_at_589_nm": 2.17, "refractive_index_at_589_nm_by_polarisation": {"nearly perpendicular to the ab plane": 2.08, "at 4° from a": 2.2, "along b": 2.24}, "birefringence_at_long_wavelengths": 0.115, "birefringence_at_589_nm": 0.161, "abbe_number": null, "onset_of_direct_absorption_at_1_per_μm_eV": 2.75, "onset_above_band_gap_eV": 0.45, "onset_of_direct_absorption_at_10_per_μm_eV": 4.11, "direct_absorption_at_589_nm_per_μm": 0, "efficiency_of_an_ideal_solar_cell_0.5_μm_thick_by_direct_absorption_percent": 8.5}, "ground_state": {"method": "r²SCAN+rVV10", "program": "dft", "energy_above_hull_meV_per_atom": 14, "magnetic_order": "ferromagnetic", "kind_of_order_is_decided_in_this_method": false}, "notes_on_the_results": {"notes": ["Every transition is moved up by 1.50 eV, which makes the least direct gap 2.32 eV, as in HSE06. That is also its band gap, to within 0.02 eV.", "The transition across r²SCAN+rVV10's least direct gap, at the zone-boundary point k = (0.5, 0.5, 0), is forbidden or nearly so: its Kane energy 2|p|²/m is under 0.01 eV. The first transition at that point whose mean Kane energy is 1 eV or more lies 3.04 eV higher.", "Direct absorption that is under 1 per μm, but can still matter in a thick piece, begins at the least direct gap of 2.32 eV.", "Some polarisation reaches 1 per μm at 2.52 eV, and at 2.87 eV all of them do, a spread of 0.35 eV. The first polarisation lies along b and the last along c, 90° apart. In between, the strongest absorption falls back to 0.77 per μm, at 2.63 eV.", "The mean index rises by 0.0956 from 656 to 486 nm, for an Abbe number of 12.3, which doesn't count, since the crystal absorbs at or near those wavelengths.", "Sunlight (AM1.5G) offers 9.0 mA/cm² above the band gap of 2.30 eV, of which a film 500 nm thick on a mirror, with no reflection at its front, absorbs 4.7. With only the radiative loss of a perfect absorber with that gap, a film's efficiency would be 8.5%. That is as uncertain as the absorption near the edge.", "The shift exceeds the gap that it corrects, so the strength of the absorption near the edge is uncertain. Where that absorption is strong, the index is uncertain too, even at long wavelengths. In a magnet one shift for all transitions is crude, and those within an ion's own shell, which colour many such crystals, are missing. With Pu, spin–orbit coupling could lower the edge by anything from almost nothing to about 1.2 eV, and no value from this spectrum is corrected for that. If p, d or f levels of Pu form a band edge, spin–orbit coupling mixes them, which can brighten a weak or forbidden transition, though not one that parity forbids, and can shrink the spread between polarisations. r²SCAN+rVV10 misplaces the f levels of Pu, so the transitions from or to them are unreliable.", "The remaining notes are on the crystal's structure and ground state.", "The ground state's moments on plutonium are the spins alone, without the orbital moments that spin–orbit coupling brings. The real moments on plutonium, and their order, may be quite different, or they may vanish.", "The magnetic order is undecided, since the lowest states are too close to rank with confidence."]}, "run_times": {"this_property": ["HSE06 single point with band energies, 2 runs (8 atoms, 45 k-points, bands at 10 k-points, spin-polarised): 12 to 25 min each on 16 vCPUs (Intel Xeon).", "PBEsol+U single point, 2 runs (8 atoms, 12 k-points, spin-polarised): 9 to 16 s each on 4 vCPUs (Intel Xeon).", "PBEsol+U search for the lowest filling of the orbitals (8 atoms, 12 k-points, spin-polarised, light settings): 73 s on 4 vCPUs (Intel Xeon).", "r²SCAN+rVV10 single point with independent-particle optics, 2 runs (8 atoms, 160 k-points, spin-polarised): 68 s (1 k-point for the optics, 38 empty bands) and 13 min (70 empty bands, k·p interpolation between the k-points) on 16 vCPUs (Intel Xeon).", "Together these used 14 vCPU-hours."]}}